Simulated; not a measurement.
{"material": "amorphous Hf₄₁Al₃₉Si₂₀ oxynitride with 45% N", "family": "amorphous high-κ oxides", "design": {"base": "Hf", "second": "Si", "second_percent": 20, "third": "Al", "third_percent": 39, "fourth": null, "fourth_percent": 0, "nitrogen": 45}, "nominal_atomic_percent": {"Al": 15.77, "Hf": 16.58, "N": 26.81, "O": 32.76, "Si": 8.09}, "method": "One cell of this glass, which learned potentials quenched from the melt and DFT then relaxed. One cell's values scatter about the glass's. Springs kept the hot anions from pairing. So fast a quench leaves more disorder than a real glass has, and the composition may really crystallise or unmix. VASP then calculated the cells in r²SCAN+rVV10 at one k-point, without spin. A cell counts as relaxed if no force is over 0.15 eV/Å. A learned potential proposes how the ions follow a strain or a field, and directions in which it slides are pinned. That can leave one cell's modulus a fifth too high. The moduli are Voigt's averages, an upper bound. Neighbours are counted within 1.32 times the cation's usual distance to its three nearest anions, and their means are over the cations. The mean bond length averages each kind of bond's median. The formation energy is from the elements' crystals and molecules, whose runs had their own cutoff and k-meshes, with no correction. The electrons' responses are plain r²SCAN's. The spectrum is of independent electrons on a finer mesh, with the empty bands raised by HSE06's shift. Tauc's line is fitted where α is 30,000 to 200,000 per cm, and no gap is given where it ends well below the cells' lowest transitions. The index is at 633 nm, from ε∞ in a finite field, with that spectrum's dispersion.", "check_against_measurements": {"summary": "Against measurements on dense films and bulk glasses of oxides and oxynitrides, this method's mean error, and its root-mean-square error in a change, were: density 1% low and 5% (45 cases); Young's modulus 18% low and 21% (29 cases); index 1% high and 3% (34 cases); dielectric constant κ 3% low and 37% (76 cases); Tauc gap 13% low and 23% (31 cases, and 1 with no value). Over amorphous materials of all sorts, they were 1% high and 2% for 50 bond lengths, and 1% high and 13% for 53 coordination numbers. No formation energy or thermal conductivity was compared.", "properties": {"density": {"bar": "met", "least_change_taken_as_resolved": "12%"}, "Young's modulus": {"bar": "missed, with an error in a change of 21% (23% among films), against a bar of 11% and 64% for predicting no change", "least_change_taken_as_resolved": "26%"}, "refractive index": {"bar": "missed, with an error in a change of 4.1% among films, against a bar of 3.5% and 19% for predicting no change", "least_change_taken_as_resolved": "7%"}, "dielectric constant κ": {"bar": "missed, with an error in a change of 37% (45% among films), against a bar of 15% and 90% for predicting no change", "least_change_taken_as_resolved": "57%"}, "Tauc gap": {"bar": "missed, with an error in a change of 23%, against a bar of 9% and 39% for predicting no change", "least_change_taken_as_resolved": "26%"}, "mean bond length": {"bar": "missed, with an error in a change of 2.7% among films, against a bar of 2% and 22% for predicting no change", "least_change_taken_as_resolved": "4%"}, "mean coordination number": {"bar": "missed, with an error in a change of 13% (15% among films), against a bar of 10% and 69% for predicting no change", "least_change_taken_as_resolved": "17%"}}}, "atoms_in_the_cell": {"Al": 16, "Hf": 16, "N": 26, "O": 33, "Si": 8}, "density_g_per_cm3": 6.21, "youngs_modulus_gpa": 180.086, "mean_coordination": 4.875, "mean_bond_length_angstrom": 1.959, "formation_energy_ev_per_atom": -2.453, "static_dielectric_constant": 14.468, "refractive_index": 2.099, "tauc_gap_ev": 3.944, "bulk_modulus_gpa": 147.009, "shear_modulus_gpa": 69.487, "electronic_dielectric_constant": 4.236, "hse06_gap_between_levels_at_gamma_ev": 3.76, "failures": [], "structure_from_the_learned_potential": {"cubic_cell_side_angstrom": 10.592, "positions_angstrom": {"Al": [[6.786, 0.324, 9.486], [0.155, 7.283, 0.375], [8.883, 3.587, 5.559], [6.768, 8.881, 6.126], [7.877, 10.072, 2.6], [9.882, 1.322, 3.957], [9.483, 9.804, 0.031], [7.164, 7.551, 1.436], [1.522, 5.879, 2.002], [6.93, 2.641, 8.235], [0.942, 1.711, 9.922], [3.49, 5.138, 5.267], [7.041, 2.166, 3.123], [8.719, 8.978, 7.741], [0.338, 3.234, 1.878], [3.59, 9.676, 6.123]], "Hf": [[6.746, 1.214, 5.656], [10.498, 9.53, 5.363], [7.97, 6.428, 9.118], [0.539, 6.094, 6.758], [3.917, 0.766, 8.977], [9.767, 6.062, 3.511], [6.443, 5.669, 3.918], [2.188, 7.818, 4.146], [2.691, 5.55, 9.303], [2.412, 0.645, 3.1], [5.086, 9.791, 3.698], [9.606, 1.048, 7.259], [1.609, 2.746, 6.657], [5.572, 3.654, 0.021], [5.06, 8.183, 9.086], [1.581, 9.125, 8.408]], "N": [[6.858, 7.311, 5.172], [5.731, 2.679, 4.488], [10.422, 9.74, 7.589], [8.337, 5.247, 4.979], [8.231, 10.082, 6.282], [6.736, 0.382, 3.778], [3.685, 9.408, 8.006], [2.966, 6.721, 2.654], [4.491, 6.209, 8.607], [9.26, 3.426, 1.068], [9.159, 7.092, 7.259], [5.34, 10.088, 10.177], [8.084, 2.496, 6.882], [3.876, 4.823, 0.644], [3.376, 2.57, 2.623], [0.503, 4.705, 2.931], [7.132, 5.464, 7.499], [4.186, 7.804, 0.382], [7.386, 2.064, 9.927], [8.524, 2.458, 4.174], [8.093, 5.987, 2.258], [6.19, 8.973, 2.124], [1.551, 3.007, 0.465], [3.774, 10.152, 2.098], [0.22, 1.214, 5.639], [4.19, 2.223, 10.519]], "O": [[9.95, 0.991, 0.044], [3.964, 8.381, 4.815], [3.061, 1.739, 7.452], [0.238, 7.241, 2.156], [5.462, 10.034, 5.89], [2.196, 6.233, 5.536], [5.978, 1.079, 7.995], [2.988, 3.42, 5.171], [4.937, 5.189, 6.166], [6.71, 3.601, 1.891], [1.505, 7.044, 8.339], [3.447, 0.391, 4.752], [0.053, 7.372, 4.947], [6.828, 8.358, 7.856], [1.985, 0.308, 9.591], [7.317, 4.888, 10.408], [5.546, 3.749, 8.493], [10.522, 4.223, 6.181], [1.834, 9.068, 6.191], [8.642, 8.961, 1.329], [0.367, 2.169, 8.305], [4.463, 4.843, 3.782], [6.854, 7.548, 10.28], [1.297, 9.589, 3.733], [1.524, 6.158, 0.252], [5.687, 6.397, 2.103], [0.303, 8.852, 10.213], [7.963, 1.092, 1.698], [1.932, 4.542, 7.742], [9.564, 6.356, 10.167], [0.542, 1.679, 2.762], [9.366, 10.2, 3.712], [8.314, 9.981, 9.278]], "Si": [[4.221, 3.172, 3.956], [7.898, 6.346, 6.238], [8.628, 1.98, 0.483], [4.829, 9.313, 1.035], [4.154, 6.446, 1.47], [5.48, 5.22, 7.663], [3.154, 3.093, 1.004], [8.023, 4.565, 1.286]]}}, "structure_relaxed_by_dft": {"cubic_cell_side_angstrom": 10.56, "positions_angstrom": {"Al": [[6.769, 0.316, 9.456], [0.17, 7.281, 0.42], [8.877, 3.568, 5.533], [6.743, 8.846, 6.105], [7.81, 10.057, 2.593], [9.859, 1.313, 3.942], [9.462, 9.764, 0.055], [7.152, 7.523, 1.455], [1.532, 5.856, 2.022], [6.92, 2.631, 8.188], [0.953, 1.696, 9.907], [3.458, 5.14, 5.204], [7.034, 2.19, 3.107], [8.692, 8.953, 7.732], [0.341, 3.223, 1.88], [3.565, 9.653, 6.111]], "Hf": [[6.728, 1.197, 5.65], [10.431, 9.507, 5.368], [7.937, 6.428, 9.089], [0.537, 6.083, 6.754], [3.923, 0.76, 8.932], [9.729, 6.028, 3.516], [6.38, 5.574, 3.951], [2.135, 7.813, 4.137], [2.666, 5.531, 9.287], [2.386, 0.631, 3.074], [5.052, 9.731, 3.695], [9.585, 1.065, 7.278], [1.605, 2.736, 6.623], [5.549, 3.692, 10.537], [5.049, 8.136, 9.047], [1.575, 9.104, 8.405]], "N": [[6.854, 7.297, 5.129], [5.78, 2.795, 4.476], [10.384, 9.719, 7.59], [8.317, 5.224, 4.972], [8.194, 10.066, 6.271], [6.647, 0.425, 3.747], [3.679, 9.365, 7.978], [2.963, 6.719, 2.667], [4.49, 6.149, 8.583], [9.245, 3.418, 1.045], [9.142, 7.082, 7.236], [5.321, 10.044, 10.142], [8.068, 2.483, 6.834], [3.867, 4.801, 0.673], [3.371, 2.532, 2.618], [0.516, 4.679, 2.951], [7.118, 5.439, 7.46], [4.172, 7.751, 0.378], [7.377, 2.057, 9.87], [8.529, 2.479, 4.12], [8.088, 5.958, 2.237], [6.166, 8.95, 2.113], [1.556, 2.998, 0.47], [3.731, 10.074, 2.087], [0.211, 1.226, 5.636], [4.199, 2.229, 10.46]], "O": [[9.926, 0.98, 0.028], [3.92, 8.347, 4.83], [3.058, 1.698, 7.391], [0.269, 7.229, 2.204], [5.441, 10.003, 5.868], [2.169, 6.217, 5.522], [5.975, 1.061, 7.95], [2.99, 3.409, 5.162], [4.946, 5.245, 6.064], [6.684, 3.591, 1.846], [1.508, 7.023, 8.331], [3.438, 0.394, 4.724], [0.039, 7.362, 4.951], [6.803, 8.307, 7.835], [2.009, 0.311, 9.572], [7.317, 4.862, 10.335], [5.515, 3.712, 8.399], [10.497, 4.213, 6.176], [1.809, 9.055, 6.188], [8.613, 8.924, 1.352], [0.391, 2.17, 8.293], [4.396, 4.82, 3.709], [6.818, 7.511, 10.272], [1.253, 9.593, 3.745], [1.512, 6.132, 0.28], [5.681, 6.37, 2.143], [0.343, 8.846, 10.225], [7.931, 1.087, 1.676], [1.935, 4.513, 7.746], [9.523, 6.407, 10.156], [0.539, 1.654, 2.733], [9.29, 10.179, 3.713], [8.281, 9.914, 9.277]], "Si": [[4.22, 3.149, 3.936], [7.885, 6.336, 6.211], [8.604, 1.974, 0.469], [4.807, 9.263, 1.028], [4.149, 6.417, 1.494], [5.468, 5.197, 7.589], [3.162, 3.07, 1.005], [8.01, 4.554, 1.26]]}}, "run_times": ["melt and quench on the learned potential PET-MAD-S 1.6 (with VASP's single points, to correct its pressure), 6 runs (99 to 101 atoms): 6,909 to 7,823 s each on 4 vCPUs (AMD EPYC).", "r²SCAN+rVV10 relaxation in VASP, 6 runs (99 to 101 atoms): 261 to 834 s each on 16 vCPUs (AMD EPYC, Intel Xeon).", "r²SCAN response to a field in VASP, 4 runs (99 atoms): 802 to 1,262 s each on 16 vCPUs (AMD EPYC, Intel Xeon).", "r²SCAN+rVV10 force constants in VASP, 4 runs (99 atoms): 453 to 677 s each on 16 vCPUs (AMD EPYC, Intel Xeon).", "r²SCAN+rVV10 elastic constants in VASP, 6 runs (99 to 101 atoms): 781 to 1,045 s each on 16 vCPUs (AMD EPYC, Intel Xeon).", "HSE06 levels in VASP, 4 runs (99 atoms): 161 to 222 s each on 16 vCPUs (AMD EPYC, Intel Xeon).", "r²SCAN optical spectrum in VASP, 4 runs (99 atoms): 442 to 803 s each on 16 vCPUs (AMD EPYC, Intel Xeon)."]}